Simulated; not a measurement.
{"series": "Guests making the same hops into vacancies of amorphous Ta₇₅Si₂₅, in which only the guest changes", "guest": "Hf", "host": "amorphous Ta₇₅Si₂₅", "what": "One Hf atom on a site of Ta, hopping into a vacancy of that site's element beside it. A real glass needn't diffuse by vacancies, which can close up, above all when it's warm.", "method": "Plane-wave PAW DFT in our DFT code, in neutral cells at the host's own lattice, with a Gaussian smearing of 0.1 eV and no vibrational terms. r²SCAN relaxed the atoms to about 0.025 eV/Å, and ran climbing-image elastic bands to 0.06, at the one k-point (¼, ¼, ¼) and without the program's default test that a top has only one unstable direction. Its energies are single points with a search for lower electronic states, on a shifted 2×2×2 mesh, with a smooth cutoff centred on 510 eV, and are extrapolated to no smearing. PBEsol and RPBE have the same structures, scaled to the host's volume in that functional, with no relaxation or search of their own, so a very low barrier can come out negative. They start from r²SCAN's state, or for a foreign guest from V to Ni afresh, with a moment on it.", "search": "The learned potential PET-MAD-S 1.6 tried 24 random vacancies, each with up to three of its nearest like atoms. 19 stayed open at both ends of a hop with a barrier, and each took its easiest such hop. r²SCAN ran 12 of them for the host's own atom, and these are among those that it confirmed. So they aren't a fair sample of all its sites, and probably favour that atom over a guest. A guest starts from that atom's band. The potential also relaxed three bowed paths for it, and r²SCAN ran the lowest that went another way, if that was about as low. Other neighbours' hops, and the vacancy's way back round the guest, weren't tried.", "definitions": "The substitution energy is that of exchanging a host atom for the guest, with both elements as reservoirs. It and the binding count from any lower state to which the host relaxed once its atom was put back (host_settled_by_eV). A vacancy's formation energy is against its own element too. The binding is positive where the guest makes the vacancy cheaper to form. The barrier is the path's top over its start. The activation over the host's own atom is the guest's barrier, less that atom's on the same hop and less the binding. An element's reference is its crystal, relaxed in each functional: hexagonal close-packed Hf; body-centred cubic Ta. A rate is (kT/h) exp(−barrier/kT), with that prefactor assumed, for a guest that is already at the start. It ignores the hop back, and so is no rate of diffusion. Neighbours lie within 0.45 Å of the sum of the two covalent radii. Charges and volumes are Bader's, and are null where the program warned of unstable basins at or beside the guest, and for Be, whose charges proved erratic. Moments are Hirshfeld's, and in a host that is otherwise no magnet a small one on the cell alone may be an artefact. atoms_near lists those within 3.6 Å of the guest, by their x, y and z from it in Å. band is at the one k-point, and gives each image's distance of the guest from its start in Å, and its energy in eV. Of the other bands, an unfinished one was usually stopped as too high, so its top is no saddle, and one to no well ends under 0.05 eV below its top. band's_warnings are the program's own codes. estimated_change_at_a_relaxed_volume_eV comes from the pressures and the bulk modulus, and isn't included in any value.", "lab_check": "This sort of host hasn't been checked. In metallic glasses, changes between guests in the main method's mean activation over the host's own atom missed those in measured activation energies of diffusion by 105% of their size.", "known_errors": "Sites differ, and one guest's barriers in one host scatter by a median 60% of their mean. A missed path leaves a barrier too high. Twice as many bowed paths from another seed moved 48 barriers by a mean of 0.000 eV (0.0% of their mean size). Going from the one k-point to the mesh moved 1309 barriers of voids and vacancies by a mean of 0.05 eV (5% of their mean size), and a 3×3×3 mesh then moved 16 voids' barriers by a mean of 0.02 eV (1% of their mean size). VASP's r²SCAN, on the same structures, differed from 23 barriers by a mean of 0.005 eV (0.5% of their mean size). The test of a top's order left 13 voids' barriers unchanged, 12 of them in metallic glasses. Three more, in trial cells of nitrides, gave no comparison, as the repeat found a lower start. No larger cell was tried.", "the_host": {"cells": "3 periodic cells with no surface, chosen from four or five for a low energy and no strong Bragg peak, though so small a cell can be partly ordered or demixed. Learned potentials quenched them from the melt (NEP89, under 1 GPa, at about 4 and 60 K/ps). The learned PET-MAD-S 1.6 annealed each briefly and kept whichever of 770 or more local disturbances, swaps of unlike atoms among them, lowered it, and r²SCAN relaxed it to about zero stress. Such a glass can still settle further, and a deposited film can be more porous, less pure or crystalline.", "atoms_in_a_cell": {"Si": 25, "Ta": 75}, "in_r²SCAN_without_spin": {"density_g_cm3": 13.92, "one_cell's_rough_bulk_modulus_GPa": 210, "states_at_the_Fermi_level_per_eV_and_atom": 0.59, "mean_Bader_charges_e": {"Si": -1.31, "Ta": 0.44}}}, "over_the_hops": {"on_Ta_sites": {"substitution_energy_eV": {"count": 4, "mean": {"r²SCAN": 0.3, "PBEsol": 0.23, "RPBE": 0.29}, "r²SCAN's_range": [0.12, 0.5], "r²SCAN's_standard_error": 0.08, "methods'_agreement_beyond_0.05_eV": {"on_each_member's_sign": {"agree": 4, "disagree": 0}, "on_each_pair's_order": {"agree": 6, "disagree": 0}}}, "binding_to_the_vacancy_eV": {"count": 2, "mean": {"r²SCAN": 0.28, "PBEsol": 0.24, "RPBE": 0.26}, "r²SCAN's_range": [0.22, 0.34], "r²SCAN's_standard_error": 0.06, "methods'_agreement_beyond_0.05_eV": {"on_each_member's_sign": {"agree": 2, "disagree": 0}, "on_each_pair's_order": {"agree": 1, "disagree": 0}}}, "barrier_eV": {"count": 2, "mean": {"r²SCAN": 0.41, "PBEsol": 0.36, "RPBE": 0.36}, "r²SCAN's_range": [0.14, 0.68], "r²SCAN's_standard_error": 0.27, "methods'_agreement_beyond_0.05_eV": {"on_each_member's_sign": {"agree": 2, "disagree": 0}, "on_each_pair's_order": {"agree": 1, "disagree": 0}}}, "activation_over_the_host's_own_atom_eV": {"count": 2, "mean": {"r²SCAN": -0.59, "PBEsol": -0.51, "RPBE": -0.56}, "r²SCAN's_range": [-0.7, -0.49], "r²SCAN's_standard_error": 0.1, "methods'_agreement_beyond_0.05_eV": {"on_each_member's_sign": {"agree": 2, "disagree": 0}, "on_each_pair's_order": {"agree": 1, "disagree": 0}}}}}, "hops": [{"hop": 1, "cell": 1, "between_sites_of": "Ta", "no_barrier": "The guest hardly rests at its start, as its path rises by under 0.05 eV, on the band or in the single points.", "no_binding": "The pair falls from its start with hardly any barrier, so that is no resting place.", "substitution_energy_eV": {"r²SCAN": 0.35, "PBEsol": 0.28, "RPBE": 0.35}, "barrier_of_the_host's_own_atom_eV": {"r²SCAN": 0.08, "PBEsol": 0.02, "RPBE": 0.08}, "vacancy's_formation_energy_with_no_guest_eV": {"r²SCAN": 2.82, "PBEsol": 2.83, "RPBE": 2.61}, "in_r²SCAN": {"with_no_vacancy": {"distance_from_the_site_Å": 0.3, "neighbours": {"Si": {"count": 2, "shortest_Å": 2.66, "mean_Å": 2.67}, "Ta": {"count": 10, "shortest_Å": 2.73, "mean_Å": 3.0}}, "charge_e": 0.92, "volume_Å³": 14.9, "moment_μB": 0.0}, "at_the_start": {"neighbours": {"Si": {"count": 3, "shortest_Å": 2.68, "mean_Å": 2.94}, "Ta": {"count": 9, "shortest_Å": 2.87, "mean_Å": 3.18}}, "charge_e": 1.1, "volume_Å³": 16.6, "moment_μB": 0.0, "atoms_near": "Si -1.34 -1.28 -1.94; Ta 0.90 0.84 -2.59; Ta -2.03 -1.99 0.57; Ta 2.25 1.74 0.58; Ta 0.13 -1.05 2.78; Ta -2.32 0.54 1.79; Si 2.75 -0.52 -1.20; Si -2.04 2.33 0.01; Ta -0.14 2.38 2.07; Ta 0.15 3.08 -1.25"}}}, {"hop": 2, "cell": 1, "between_sites_of": "Ta", "barrier_eV": {"r²SCAN": 0.14, "PBEsol": 0.1, "RPBE": 0.1}, "end_over_start_eV": {"r²SCAN": -1.01, "PBEsol": -1.19, "RPBE": -0.89}, "substitution_energy_eV": {"r²SCAN": 0.12, "PBEsol": 0.06, "RPBE": 0.1}, "binding_to_the_vacancy_eV": {"r²SCAN": 0.22, "PBEsol": 0.17, "RPBE": 0.21}, "activation_over_the_host's_own_atom_eV": {"r²SCAN": -0.7, "PBEsol": -0.58, "RPBE": -0.66}, "barrier_of_the_host's_own_atom_eV": {"r²SCAN": 0.61, "PBEsol": 0.51, "RPBE": 0.55}, "vacancy's_formation_energy_with_no_guest_eV": {"r²SCAN": 3.33, "PBEsol": 3.31, "RPBE": 3.03}, "log10_of_the_hop's_rate_per_s": {"100 °C": {"r²SCAN": 11.1, "PBEsol": 11.5, "RPBE": 11.5, "spread": 0.4}, "400 °C": {"r²SCAN": 12.1, "PBEsol": 12.4, "RPBE": 12.4, "spread": 0.3}}, "in_r²SCAN": {"with_no_vacancy": {"distance_from_the_site_Å": 0.0, "neighbours": {"Si": {"count": 3, "shortest_Å": 2.54, "mean_Å": 2.6}, "Ta": {"count": 11, "shortest_Å": 2.84, "mean_Å": 3.17}}, "charge_e": 1.2, "volume_Å³": 14.1, "moment_μB": 0.0}, "at_the_start": {"neighbours": {"Si": {"count": 3, "shortest_Å": 2.58, "mean_Å": 2.63}, "Ta": {"count": 10, "shortest_Å": 2.78, "mean_Å": 3.22}}, "charge_e": 1.23, "volume_Å³": 15.3, "moment_μB": 0.0, "atoms_near": "Si -1.98 1.36 0.96; Si 1.99 0.27 1.67; Si -1.53 -0.81 -2.07; Ta 0.43 -2.49 -1.17; Ta 2.35 1.73 -0.55; Ta -2.86 -1.12 0.15; Ta 2.95 -0.92 -0.81; Ta 0.00 2.26 2.27; Ta -0.30 3.09 -0.83; Ta 0.94 -2.06 2.32; Ta -1.76 -0.63 2.76; Ta -2.69 1.47 -1.47"}, "at_the_top": {"neighbours": {"Si": {"count": 3, "shortest_Å": 2.65, "mean_Å": 2.68}, "Ta": {"count": 9, "shortest_Å": 2.79, "mean_Å": 3.23}}, "charge_e": 1.18, "volume_Å³": 15.9, "moment_μB": 0.0, "atoms_near": "Si -1.75 -1.10 -1.66; Si -2.01 1.09 1.36; Si 1.76 0.07 2.08; Ta 0.30 -2.71 -0.63; Ta 2.31 1.59 -0.05; Ta -0.45 2.93 -0.36; Ta 2.89 -1.06 -0.37; Ta -2.87 -1.37 0.66; Ta -2.83 1.23 -1.03; Ta -0.14 2.06 2.77"}, "moving_most_across_the_top": "the guest", "at_the_end": {"neighbours": {"Si": {"count": 3, "shortest_Å": 2.61, "mean_Å": 2.76}, "Ta": {"count": 10, "shortest_Å": 2.86, "mean_Å": 3.14}}, "charge_e": 1.22, "volume_Å³": 15.1, "moment_μB": 0.0}, "jump_Å": 2.39, "neighbours_left_behind": 7, "other_atoms_that_moved_over_1_Å": [], "band": [[0.0, 0.0], [0.5, 0.07], [1.1, 0.02], [1.5, -0.15], [2.1, -0.58], [2.4, -0.94], [2.4, -1.09], [2.4, -1.15]], "moved_with_spin": false, "rise_in_the_cell's_pressure_from_start_to_top_GPa": -0.04, "estimated_change_at_a_relaxed_volume_eV": {"barrier": 0.0}}}, {"hop": 3, "cell": 2, "between_sites_of": "Ta", "no_barrier": "From both sites the guest relaxed to within 1 Å of one place, so it makes no hop between them.", "no_binding": "The guest's places with and without the vacancy are 2.8 Å apart, so the difference between two sites would count as binding.", "doubts": ["At the start, the guest lies over 1 Å from its place in the hop of the host's own atom."], "substitution_energy_eV": {"r²SCAN": 0.5, "PBEsol": 0.41, "RPBE": 0.51}, "barrier_of_the_host's_own_atom_eV": {"r²SCAN": 0.41, "PBEsol": 0.32, "RPBE": 0.41}, "vacancy's_formation_energy_with_no_guest_eV": {"r²SCAN": 3.22, "PBEsol": 3.25, "RPBE": 3.02}, "in_r²SCAN": {"with_no_vacancy": {"distance_from_the_site_Å": 0.1, "neighbours": {"Si": {"count": 1, "shortest_Å": 2.53, "mean_Å": 2.53}, "Ta": {"count": 12, "shortest_Å": 2.62, "mean_Å": 3.04}}, "charge_e": 0.81, "volume_Å³": 14.8, "moment_μB": 0.0}, "at_the_start": {"neighbours": {"Si": {"count": 3, "shortest_Å": 2.72, "mean_Å": 2.8}, "Ta": {"count": 11, "shortest_Å": 2.8, "mean_Å": 3.18}}, "charge_e": 1.15, "volume_Å³": 15.3, "moment_μB": 0.0, "atoms_near": "Si -1.45 1.99 -1.14; Ta -0.11 0.08 -2.80; Si -2.35 -1.27 0.93; Ta -1.07 0.34 2.60; Si 1.29 -0.65 2.48; Ta 2.04 1.62 1.43; Ta -0.17 -2.53 1.57; Ta 2.54 -1.57 0.53; Ta -1.64 -2.39 -1.35; Ta 1.15 2.58 -1.52; Ta -0.67 3.05 1.11; Ta 3.04 0.43 -1.33; Ta -2.81 -0.02 -2.03"}}}, {"hop": 4, "cell": 3, "between_sites_of": "Ta", "barrier_eV": {"r²SCAN": 0.68, "PBEsol": 0.61, "RPBE": 0.62}, "end_over_start_eV": {"r²SCAN": 0.08, "PBEsol": 0.08, "RPBE": 0.08}, "substitution_energy_eV": {"r²SCAN": 0.22, "PBEsol": 0.15, "RPBE": 0.21}, "binding_to_the_vacancy_eV": {"r²SCAN": 0.34, "PBEsol": 0.3, "RPBE": 0.31}, "activation_over_the_host's_own_atom_eV": {"r²SCAN": -0.49, "PBEsol": -0.45, "RPBE": -0.47}, "barrier_of_the_host's_own_atom_eV": {"r²SCAN": 0.83, "PBEsol": 0.76, "RPBE": 0.78}, "vacancy's_formation_energy_with_no_guest_eV": {"r²SCAN": 1.88, "PBEsol": 1.84, "RPBE": 1.73}, "log10_of_the_hop's_rate_per_s": {"100 °C": {"r²SCAN": 3.8, "PBEsol": 4.6, "RPBE": 4.5, "spread": 0.8}, "400 °C": {"r²SCAN": 8.1, "PBEsol": 8.6, "RPBE": 8.5, "spread": 0.5}}, "in_r²SCAN": {"with_no_vacancy": {"distance_from_the_site_Å": 0.1, "neighbours": {"Si": {"count": 4, "shortest_Å": 2.55, "mean_Å": 2.68}, "Ta": {"count": 10, "shortest_Å": 2.7, "mean_Å": 3.11}}, "charge_e": 1.12, "volume_Å³": 13.7, "moment_μB": 0.0}, "at_the_start": {"neighbours": {"Si": {"count": 4, "shortest_Å": 2.53, "mean_Å": 2.7}, "Ta": {"count": 10, "shortest_Å": 2.87, "mean_Å": 3.25}}, "charge_e": 1.25, "volume_Å³": 14.6, "moment_μB": 0.0, "atoms_near": "Si -0.24 -0.83 2.38; Si -0.26 -0.83 -2.47; Si 2.74 0.29 0.11; Ta 1.21 2.55 0.54; Si -0.50 2.47 -1.38; Ta -2.62 -0.56 1.14; Ta 1.81 1.11 -2.16; Ta 2.09 -1.71 -1.44; Ta -1.79 2.32 0.96; Ta -2.74 0.37 -1.43; Ta 1.90 -2.15 1.64; Ta 2.18 0.58 2.64"}, "at_the_top": {"neighbours": {"Si": {"count": 3, "shortest_Å": 2.53, "mean_Å": 2.78}, "Ta": {"count": 12, "shortest_Å": 2.78, "mean_Å": 3.36}}, "charge_e": 1.13, "volume_Å³": 15.7, "moment_μB": 0.0, "atoms_near": "Si -0.02 0.43 -2.49; Si 0.13 0.52 2.48; Ta -2.37 0.65 1.31; Ta 2.36 -0.58 -1.37; Ta 0.67 -2.90 -0.10; Ta 2.26 -0.99 1.78; Ta -2.37 1.52 -1.36; Si 2.97 1.39 0.21; Ta -2.17 -1.17 -2.32; Ta -0.27 -2.07 2.67"}, "moving_most_across_the_top": "the guest", "at_the_end": {"neighbours": {"Si": {"count": 3, "shortest_Å": 2.65, "mean_Å": 2.9}, "Ta": {"count": 11, "shortest_Å": 2.74, "mean_Å": 3.16}}, "charge_e": 1.2, "volume_Å³": 15.1, "moment_μB": 0.0}, "jump_Å": 2.28, "neighbours_left_behind": 7, "other_atoms_that_moved_over_1_Å": [], "band": [[0.0, 0.0], [0.2, 0.14], [0.8, 0.51], [1.2, 0.65], [1.5, 0.57], [1.9, 0.36], [2.1, 0.16], [2.3, 0.09]], "moved_with_spin": false, "rise_in_the_cell's_pressure_from_start_to_top_GPa": 0.03, "estimated_change_at_a_relaxed_volume_eV": {"barrier": 0.0}}}], "run_times": ["r²SCAN relaxations and elastic bands in our DFT code, for a hop into a vacancy, 3 runs (99 atoms): 36 to 43 s each on one H200.", "searches for lower electronic states, and single points in r²SCAN, PBEsol and RPBE, in our DFT code, 6 runs (99 to 100 atoms): 44 to 132 s each on one H200.", "a search for paths on the learned potential PET-MAD-S 1.6, 4 runs (99 atoms): 439 to 546 s each on 4 vCPUs (AMD EPYC).", "r²SCAN relaxations and elastic bands in our DFT code, for a hop into a vacancy, 5 runs (99 atoms): 18 to 42 s each on one H100.", "searches for lower electronic states, and single points in r²SCAN, PBEsol and RPBE, in our DFT code, 9 runs (99 to 100 atoms): 51 to 144 s each on one H100.", "r²SCAN relaxations in our DFT code, of a guest on the host's site, 4 runs (100 atoms): 222 to 1,272 s each on 8 vCPUs (AMD EPYC, Intel Xeon).", "r²SCAN relaxation of an element's crystal in our DFT code, 2 runs (1 to 2 atoms): 11 to 15 s each on 8 vCPUs (AMD EPYC).", "PBEsol relaxation of an element's crystal in our DFT code, 2 runs (1 to 2 atoms): 8 to 10 s each on 8 vCPUs (AMD EPYC).", "RPBE relaxation of an element's crystal in our DFT code, 2 runs (1 to 2 atoms): 9 to 11 s each on 8 vCPUs (AMD EPYC)."]}